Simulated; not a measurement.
{"formula": "CaLa2Pd", "space_group": "Pnma", "property": "plasma frequency and Fermi velocity", "method": {"name": "r²SCAN", "program": "The DFT code and BoltzTraP2 26.3.1", "known_error": "In our tests on 28 metals, its plasma frequencies missed the measured ones by 13% in the median and were mostly too high, most of all in the magnets Fe and FeSn, at 1.7 and 2.6 times the measured."}, "notes": ["BoltzTraP2 interpolated the bands from 195 irreducible k-points. The sums over the Fermi surface are at 300 K, without spin–orbit coupling. The plasma frequency is Drude's, unscreened. All electrons are taken to have one mean free path λ, which isn't calculated. Correlations that make electrons heavier are left out.", "These are the figures of the magnetic order that is given, and can change much with that order."], "caution": "The crystal's structure or ground state is in some doubt; see the notes after the results.", "values": {"plasma_frequency_eV": 1.88, "rms_fermi_velocity_1e5_m_per_s": 2.52, "resistivity_times_mean_free_path_1e-16_ohm_m2": 37.4, "lowest_plasma_frequency_eV": 1.73, "highest_plasma_frequency_eV": 2.0, "resistivity_times_mean_free_path_along_best_axis_1e-16_ohm_m2": 32.5, "resistivity_times_mean_free_path_along_worst_axis_1e-16_ohm_m2": 43.4, "spin_polarisation_of_current_percent": -5}, "structure": {"cell": {"a": 7.487, "b": 10.518, "c": 6.62}, "sites": [["Ca", "4c", 0.0373, 0.25, 0.1524], ["La", "8d", 0.1663, 0.0645, 0.6741], ["Pd", "4c", 0.3812, 0.25, 0.9113]], "relaxed_in": "r²SCAN", "starting_structure": "a calculated one from the Alexandria database"}, "ground_state": {"method": "r²SCAN", "program": "dft", "energy_above_hull_meV_per_atom": 27, "magnetic_order": "ferromagnetic", "kind_of_order_is_decided_in_this_method": false}, "notes_on_the_results": {"notes": ["The plasma frequency is 2.00 eV along c, 1.89 along a and 1.73 along b, with a root mean square of 1.88.", "The resistivity times λ is 32.5 × 10⁻¹⁶ Ω m² along c, 37.7 along a and 43.4 along b, with a harmonic mean of 37.4.", "The mean plasma frequency is 1.29 eV for the majority spin and 1.36 eV for the minority spin, which add in squares. In these sums the two spins have 0.34 and 0.35 states per eV and atom, with root-mean-square velocities of 2.47 and 2.56 × 10⁵ m/s. With one relaxation time, the current's spin polarisation is 5%, in favour of the minority spin.", "The remaining notes are on the crystal's structure and ground state.", "The magnetic order is undecided, since a rougher run with opposed spins, which are slight within the atomic spheres, ended near or below parallel spins and wasn't followed up. DFT often gives a metal weak moments that the real one lacks, so this one's may not be real."]}, "run_times": {"this_property": ["r²SCAN single point with band energies, 5 runs (16 atoms, 180 k-points, spin-polarised): from 81 s (bands at 36 k-points) to 2.6 min (bands at 320 k-points) on 16 vCPUs (AMD EPYC), summing to 10 min.", "BoltzTraP2, band interpolation and Boltzmann transport, 3 runs (16 atoms, 23 bands): from 4 s (81 irreducible k-points) to 5 s (36 irreducible k-points) on 4 vCPUs (AMD EPYC), summing to 13 s.", "Together these used 2.7 vCPU-hours."]}}